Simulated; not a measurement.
{"formula": "Ba6Ca6Mg(CO3)13", "space_group": "R3", "property": "band gap", "method": {"name": "HSE06, without phonons or spin–orbit coupling, but for the values that name the coupling", "program": "dft"}, "notes": ["HSE06's band edges were sought on its k-mesh, at points where the ground state's bands lie at or near their edges, and where its own levels pointed to a narrower gap. So a place that symmetry doesn't fix is usually taken from those bands, and is only rough.", "Coordinates of k are in the reciprocal axes of the conventional cell."], "structure": {"cell": {"a": 18.304, "c": 8.646}, "sites": [["Ba", "9b", 0.053, 0.1749, 0], ["Ba", "9b", 0.1812, 0.1267, 0.4033], ["Ca", "9b", -0.0004, 0.579, 0.3449], ["Ca", "9b", 0.0877, 0.3357, 0.393], ["Mg", "3a", 0, 0, 0.6819], ["C", "3a", 0, 0, 0.1645], ["C", "9b", 0.0284, 0.5955, 0.843], ["C", "9b", 0.0515, 0.1807, 0.5534], ["C", "9b", 0.1003, 0.3634, 0.8982], ["C", "9b", 0.1807, 0.1286, 0.8344], ["O", "9b", 0.0028, 0.5188, 0.8794], ["O", "9b", 0.0059, 0.8008, 0.8124], ["O", "9b", 0.0186, 0.7922, 0.1532], ["O", "9b", 0.0214, 0.309, 0.9205], ["O", "9b", 0.0333, 0.103, 0.5381], ["O", "9b", 0.0452, 0.687, 0.153], ["O", "9b", 0.0789, 0.0555, 0.1618], ["O", "9b", 0.0931, 0.5528, 0.1861], ["O", "9b", 0.1046, 0.0675, 0.8184], ["O", "9b", 0.1247, 0.4421, 0.9189], ["O", "9b", 0.1352, 0.4631, 0.2579], ["O", "9b", 0.1529, 0.3391, 0.8652], ["O", "9b", 0.208, 0.4285, 0.5495]], "relaxed_in": "r²SCAN", "starting_structure": "a calculated one from the Materials Project"}, "values": {"band_gap_eV": 6.67, "gap_type": "indirect", "valence_top_at": "zone-boundary point k = (0, 1, 0.5)", "conduction_bottom_at": "near k = (0, 0, 0.6)", "least_direct_gap_eV": 6.71, "least_direct_gap_at": "near k = (0, 0, 0.6)", "band_gap_with_spin_orbit_eV": 6.67}, "ground_state": {"method": "r²SCAN", "program": "dft", "energy_above_hull_meV_per_atom": 2, "band_gap_eV": 5.36, "magnetic_order": "none"}, "notes_on_the_results": {"notes": ["Spin–orbit coupling doesn't change the gap in r²SCAN on this structure, and so is taken not to change HSE06's."], "on_the_method": {"known_error": "In our tests on 19 crystals other than halides to which it gave over 6 eV, HSE06 missed the measured gap, mostly an edge of absorption, by 0.65 eV on average, and was usually too narrow."}}, "run_times": {"this_property": ["HSE06 single point with band energies (65 atoms, 7 k-points, bands at 6 k-points): 1.9 min on 32 vCPUs (AMD EPYC).", "r²SCAN+SOC single point with band energies (65 atoms, 3×3×3 k-mesh, with a search for the band edges over many further k-points): 5.7 min on 16 vCPUs (AMD EPYC).", "Together these used 2.5 vCPU-hours.", "Of these, the runs added for a study of the band edges with spin–orbit coupling (methods run: r²SCAN+SOC) used 91 vCPU-minutes.", "A calculation may also rest on runs that weren't added for it."]}}